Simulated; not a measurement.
{"material": "amorphous Al₂O₃", "defect": "Si in place of Al", "method": "These results are calculated by density functional theory, in the hybrid HSE06 unless a key names another functional. The film is modelled by 6 periodic cells, with no surface, which were chosen from 8 for a low energy and a wide gap. First the learned potential PET-MAD-S 1.6 quenched them from the melt at about 60 K/ps, with springs to keep hot anions from pairing. r²SCAN then aged each by keeping whichever of over 100 local disturbances lowered it, and r²SCAN+rVV10 relaxed it to zero stress. Plain r²SCAN then relaxed its atoms once more. Each site is a random Al atom of a cell. The film only relaxes about the defect, and isn't melted or annealed with it, so an impurity that was there during growth may be bonded otherwise. Our plane-wave PAW DFT code relaxed each charge at fixed volume and spin, first in r²SCAN (500 eV) from distorted starts and from the neighbouring charges' structures, and then in HSE06 (450 eV) from the best of those, at the k-point (¼, ¼, ¼), with Γ too for the band edges. Spin–orbit coupling and zero-point motion are left out. Charged cells have Kumagai and Oba's correction, and vertical levels that of Gake et al., both in our own code, with the film's dielectric constants from perturbation theory in r²SCAN, at Γ in one to three of its cells.", "known_error": "In our tests, mostly on vacancies, H and main-group guests in oxides and nitrides, a site's thermodynamic level in HSE06 moved by 0.05 eV in VASP at the same structures (root mean square), by 0.2 in a cell four times as large, and by 0.2 with 60% more starts, which moved a mean of six sites by 0.1. Most hardly moved, and a few by 1 eV or more. Those starts moved HSE06's vertical levels by 0.4 eV, and formation energies in both HSE06 and r²SCAN by 0.2, apart from two sites in Si₃N₄. Where we compared them, HSE06's gaps of such cells lay from about 1.5 eV under measured ones (SiO₂ and AlN) to about 1 over (Nb₂O₅), so whether a level near an edge is in a real film's gap isn't settled.", "check_against_measurements": "In HSE06, eleven vertical levels in amorphous oxides were 0.9 eV from measured absorption, photoemission and detrapping energies (root mean square), which misses our bar of 0.6, though an absorption also has the attraction that these leave out. The error in a change was 1.2 eV, against 2.1 for predicting none. HSE06's thermodynamic levels in two silicate glasses failed against redox potentials in melts: under 80% of pairs were in order, and changes were worse than predicting none. A melt compensates each charge and these cells don't, and the errors follow the defect's charge, by about 1 eV for each unit.", "definitions": "A level is the Fermi level at which two relaxed charges are equal in energy, whatever barrier lies between them. A vertical level keeps the atoms of its first charge, and has no attraction between electron and hole. Each method's edges are its own highest filled and lowest empty levels of the same cell with nothing added. They can be tail states, and they and the film's own traps can lie on the miscoordinated atoms that a fast quench leaves. U is the level at which a charge gains an electron less that at which it loses one. It is given only at sites where every carrier is on or beside the defect, and the spin on the Si changes in both steps with no bond between anions made or broken, so its mean needn't be the difference of the mean levels. A carrier counts as spread if under about half of it lies in a sphere of 15 atoms' volume. So small a cell can't hold a shallow, hydrogen-like state. A state with no unpaired electron is spin-restricted. Each method has its own state of each charge, which is the lowest that it found, except that one with a spread carrier has to be 0.7 eV lower to count, and one with a carrier trapped elsewhere 0.5 eV. Charges that weren't tried can be lower, as the film itself can trap further carriers. A bond is any contact within 0.45 Å of the covalent radii's sum that no third atom bridges at over 80°. Formation energies have the Fermi level at the method's own valence edge, and exchange atoms with Si and fcc Al. They leave out what the glass itself gained, where undoing the defect shows a gain. If the Si held all the change, its formal valence would be the charge plus 3. An atom's spin or share is that in its Voronoi cell.", "charges_tried": ["+1", "0", "−1"], "site": "1 of 6", "place_angstrom": [9.69, 1.61, 2.25], "bonds_of_the_Al_that_was_there_in_r2scan": "O at 1.76, O at 1.77, O at 1.80, O at 1.81, O at 2.14 Å", "the_host_cells_atoms_by_number_of_bonds_in_r2scan": {"Al": {"4": 16, "5": 25, "6": 3}, "O": {"3": 57, "4": 9}}, "structure_before_relaxing_made_from_the_r2scan_host": {"lattice_angstrom": [[10.449, 0.259, -0.019], [0.262, 10.756, 0.165], [-0.018, 0.166, 10.526]], "positions_angstrom": {"Al1": [6.58, 10.98, 6.12], "Al2": [1.52, 3.31, 2.31], "Al3": [10.37, 10.93, 10.51], "Al4": [8.77, 9.14, 6.63], "Al5": [0.96, 8.06, 4.69], "Al6": [7.98, 6.15, 5.68], "Al7": [7.41, 5.79, 0.95], "Al8": [1.61, 1.05, 4.25], "Al9": [8.69, 9.91, 3.99], "Al10": [6.87, 8.11, 9.58], "Al11": [3.22, 6.97, 6.41], "Al12": [0.59, 3.12, 9.96], "Al13": [7.49, 10.69, 8.89], "Al14": [1.97, 8.17, 0.34], "Al15": [7.81, 3.78, 6.49], "Al16": [3.84, 7.44, 8.91], "Al17": [6.01, 8.2, 6.85], "Al18": [8.77, 5.45, 8.91], "Al19": [4.64, 2.1, 4.0], "Al20": [2.36, 0.94, 8.54], "Al21": [9.95, 7.95, 9.27], "Al22": [9.3, 7.01, 3.03], "Al23": [0.28, 5.63, 0.72], "Al24": [6.92, 1.86, 1.5], "Al25": [3.53, 3.02, 10.41], "Al26": [8.29, 2.46, 8.82], "Al27": [2.07, 0.73, 1.0], "Al28": [0.48, 2.52, 6.94], "Al29": [1.43, 8.69, 7.69], "Al30": [2.34, 6.33, 3.1], "Al31": [4.79, 7.46, 1.51], "Al32": [3.37, 9.71, 3.6], "Al33": [5.03, 2.28, 7.23], "Al34": [3.55, 10.23, 6.75], "Al35": [7.92, 4.07, 3.42], "Al36": [2.69, 4.0, 5.0], "Al37": [4.94, 5.2, 5.42], "Al38": [5.03, 4.35, 2.28], "Al39": [3.0, 4.25, 7.91], "Al40": [9.11, 1.53, 5.36], "Al41": [6.05, 3.78, 9.64], "Al42": [5.94, 10.16, 3.1], "Al43": [8.3, 9.64, 1.15], "O44": [1.94, 4.58, 3.37], "O45": [7.37, 9.26, 7.85], "O46": [2.87, 2.28, 4.47], "O47": [5.61, 1.81, 5.51], "O48": [8.24, 3.07, 4.85], "O49": [7.26, 5.09, 9.97], "O50": [0.45, 1.38, 5.6], "O51": [5.01, 6.96, 5.99], "O52": [10.07, 8.86, 7.75], "O53": [2.48, 8.13, 3.67], "O54": [6.75, 4.95, 2.36], "O55": [8.8, 0.74, 9.12], "O56": [8.7, 5.3, 7.07], "O57": [3.09, 5.77, 5.11], "O58": [8.58, 5.74, 4.06], "O59": [0.42, 1.44, 0.49], "O60": [3.13, 1.2, 10.1], "O61": [4.38, 0.35, 3.52], "O62": [6.9, 3.4, 7.97], "O63": [2.2, 10.81, 2.81], "O64": [1.96, 10.34, 7.85], "O65": [0.55, 2.14, 3.14], "O66": [9.4, 3.76, 9.33], "O67": [7.03, 10.84, 1.94], "O68": [7.63, 7.79, 6.01], "O69": [8.44, 10.92, 6.26], "O70": [6.68, 4.94, 5.61], "O71": [0.93, 1.95, 8.52], "O72": [2.21, 3.86, 9.5], "O73": [0.57, 3.97, 1.0], "O74": [9.1, 6.2, 1.45], "O75": [1.55, 7.63, 6.25], "O76": [3.39, 8.48, 7.52], "O77": [3.28, 6.01, 8.01], "O78": [5.64, 2.51, 2.51], "O79": [9.16, 0.23, 1.28], "O80": [1.66, 3.81, 6.61], "O81": [7.11, 9.7, 10.31], "O82": [8.29, 7.22, 9.16], "O83": [4.59, 4.06, 4.02], "O84": [6.38, 7.2, 0.72], "O85": [4.09, 6.06, 2.31], "O86": [1.51, 6.75, 1.33], "O87": [4.86, 3.98, 0.5], "O88": [5.26, 9.76, 6.36], "O89": [4.51, 3.19, 8.81], "O90": [9.11, 2.58, 7.05], "O91": [0.46, 6.75, 3.66], "O92": [5.56, 7.6, 8.55], "O93": [9.7, 9.16, 10.57], "O94": [8.35, 2.8, 2.16], "O95": [4.81, 8.87, 2.59], "O96": [3.57, 1.15, 7.28], "O97": [8.56, 8.64, 2.68], "O98": [4.19, 3.9, 6.51], "O99": [6.98, 2.36, 10.28], "O100": [3.71, 7.99, 10.61], "O101": [1.62, 10.07, 10.91], "O102": [6.21, 0.95, 7.76], "O103": [2.65, 10.26, 5.2], "O104": [9.19, 0.72, 3.74], "O105": [2.79, 2.45, 1.48], "O106": [7.01, 10.05, 4.48], "O107": [9.82, 9.03, 5.05], "O108": [10.35, 6.18, 9.54], "O109": [1.44, 7.9, 9.27], "Si110": [9.69, 1.61, 2.25]}}, "gap_in_hse06_ev": 5.67, "gap_in_r2scan_ev": 4.57, "levels": [{"charges": "+1/0", "above_valence_edge_in_hse06_ev": 5.46, "below_conduction_edge_in_hse06_ev": 0.21, "above_valence_edge_in_r2scan_ev": 4.54, "notes_on_hse06": ["Here a carrier lies mainly on the film's atoms beyond the defect's first neighbours at charge 0, in a trap that the film has anyway or that the defect made."]}, {"charges": "0/−1", "above_valence_edge_in_hse06_ev": 5.1, "below_conduction_edge_in_hse06_ev": 0.57, "above_valence_edge_in_r2scan_ev": 4.32, "notes_on_hse06": ["Here a carrier lies mainly on the film's atoms beyond the defect's first neighbours at charge 0, in a trap that the film has anyway or that the defect made."]}, {"charges": "+1/−1", "above_valence_edge_in_hse06_ev": 5.28, "below_conduction_edge_in_hse06_ev": 0.39, "above_valence_edge_in_r2scan_ev": 4.43}], "vertical_levels": [{"from_charge": "−1", "to_charge": "0", "above_valence_edge_in_hse06_ev": 1.89, "below_conduction_edge_in_hse06_ev": 3.78}], "states_in_hse06": [{"charge": "+1", "unpaired_electrons": 0, "lowest_of_the_charges_tried_at_fermi_levels": "below 5.28 eV", "formation_energy_in_r2scan_ev": -1.2, "correction_included_in_hse06_ev": 0.24, "bonds_of_the_added_Si": "O at 1.62, O at 1.63, O at 1.64, O at 1.65 Å", "unpaired_electrons_tried_in_either_method": [0], "starts": {"HSE06": 1, "r²SCAN": 8}, "largest_force_ev_per_angstrom": 0.032, "relaxed_positions_of_atoms_that_moved_over_0.15_angstrom": {"Al35": [7.71, 4.23, 3.67], "O59": [0.54, 1.41, 0.28], "O65": [0.4, 2.03, 2.97], "O70": [6.72, 4.89, 5.38], "O79": [9.28, 0.35, 1.38], "Si110": [9.47, 1.58, 2.46]}}, {"charge": "0", "unpaired_electrons": 1, "carriers": "some trapped elsewhere in the film", "formation_energy_in_r2scan_ev": 3.34, "bonds_of_the_added_Si": "O at 1.61, O at 1.63, O at 1.63, O at 1.64 Å", "atoms_with_most_spin": [{"atom": "Al35", "spin": 0.49, "from_the_added_atom_angstrom": 3.1, "bonds": "O at 1.83, O at 1.88, O at 1.95, O at 2.07 Å"}], "other_minima": [{"uncorrected_energy_over_this_in_hse06_ev": 0.79, "unpaired_electrons": 1, "carriers": "on or beside the defect"}], "unpaired_electrons_tried_in_either_method": [1], "starts": {"HSE06": 3, "r²SCAN": 13}, "largest_force_ev_per_angstrom": 0.042, "relaxed_positions_of_atoms_that_moved_over_0.15_angstrom": {"Al35": [8.27, 4.21, 3.36], "O58": [8.43, 6.0, 4.12], "O59": [0.52, 1.39, 0.26], "O65": [0.43, 1.95, 2.94], "O71": [0.98, 2.02, 8.39], "O79": [9.34, 0.24, 1.39], "O94": [8.33, 2.56, 2.12], "Si110": [9.51, 1.49, 2.42]}}, {"charge": "−1", "unpaired_electrons": 0, "carriers": "on or beside the defect", "lowest_of_the_charges_tried_at_fermi_levels": "above 5.28 eV", "formation_energy_in_r2scan_ev": 7.66, "correction_included_in_hse06_ev": 0.22, "bonds_of_the_added_Si": "O at 1.62, O at 1.70, O at 1.73, Al at 2.46 Å", "unpaired_electrons_tried_in_either_method": [0, 2], "starts": {"HSE06": 1, "r²SCAN": 21}, "largest_force_ev_per_angstrom": 0.031, "relaxed_positions_of_atoms_that_moved_over_0.15_angstrom": {"Al3": [10.37, 10.88, 10.79], "Al4": [8.79, 9.28, 6.45], "Al5": [1.02, 8.2, 4.6], "Al6": [7.97, 6.27, 5.83], "Al7": [7.43, 5.74, 1.12], "Al9": [8.85, 10.13, 3.59], "Al10": [6.8, 7.99, 9.68], "Al15": [7.84, 3.84, 6.64], "Al24": [7.05, 1.73, 1.52], "Al35": [7.83, 4.4, 3.82], "Al40": [9.07, 1.67, 5.48], "Al42": [6.07, 10.05, 3.18], "Al43": [8.31, 9.47, 1.13], "O45": [7.35, 9.4, 7.7], "O48": [8.11, 3.14, 5.06], "O54": [6.68, 5.03, 2.54], "O55": [8.75, 0.74, 9.33], "O58": [8.61, 5.97, 4.25], "O59": [0.47, 1.34, 0.31], "O62": [6.96, 3.46, 8.09], "O65": [0.49, 1.96, 2.92], "O69": [8.51, 11.07, 6.4], "O79": [9.36, -0.26, 1.71], "O94": [9.03, 3.77, 2.76], "O97": [8.36, 8.51, 2.68], "O104": [8.95, 1.09, 3.8], "O106": [7.22, 10.13, 4.51], "O107": [9.91, 9.31, 4.85], "Si110": [9.26, 2.17, 2.53]}}]}